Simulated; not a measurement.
{"formula": "Sr2AgAu7", "space_group": "P-4m2", "property": "plasma frequency and Fermi velocity", "method": {"name": "r²SCAN", "program": "The DFT code and BoltzTraP2 26.3.1", "known_error": "In our tests on 28 metals, its plasma frequencies missed the measured ones by 13% in the median and were mostly too high, most of all in the magnets Fe and FeSn, at 1.7 and 2.6 times the measured."}, "notes": ["BoltzTraP2 interpolated the bands from 234 irreducible k-points. The sums over the Fermi surface are at 300 K, without spin–orbit coupling. The plasma frequency is Drude's, unscreened. All electrons are taken to have one mean free path λ, which isn't calculated. Correlations that make electrons heavier are left out."], "structure": {"cell": {"a": 4.217, "c": 12.7}, "sites": [["Sr", "2g", 0, 0.5, 0.2546], ["Ag", "1a", 0, 0, 0], ["Au", "1b", 0.5, 0.5, 0], ["Au", "1c", 0.5, 0.5, 0.5], ["Au", "1d", 0, 0, 0.5], ["Au", "2g", 0, 0.5, 0.6455], ["Au", "2g", 0, 0.5, 0.8549]], "relaxed_in": "r²SCAN", "starting_structure": "a calculated one from the Alexandria database"}, "values": {"plasma_frequency_eV": 4.41, "rms_fermi_velocity_1e5_m_per_s": 6.5, "resistivity_times_mean_free_path_1e-16_ohm_m2": 19.1, "lowest_plasma_frequency_eV": 4.17, "highest_plasma_frequency_eV": 4.85, "resistivity_times_mean_free_path_along_best_axis_1e-16_ohm_m2": 14.7, "resistivity_times_mean_free_path_along_worst_axis_1e-16_ohm_m2": 22.5}, "ground_state": {"method": "r²SCAN", "program": "dft", "energy_above_hull_meV_per_atom": 51, "magnetic_order": "none"}, "notes_on_the_results": {"notes": ["The plasma frequency is 4.17 eV in the ab plane and 4.85 along c, with a root mean square of 4.41. On their own k-mesh, these sums have 0.40 states per eV and atom at the Fermi level.", "The resistivity times λ is 22.5 × 10⁻¹⁶ Ω m² in the ab plane and 14.7 along c, with a harmonic mean of 19.1."]}, "run_times": {"this_property": ["r²SCAN single point with band energies (10 atoms, 196 k-points, bands at 45 k-points): 32 s on 4 vCPUs (AMD EPYC).", "r²SCAN single point with band energies, 4 runs (10 atoms, 196 k-points): from 15 s (bands at 105 k-points) to 44 s (bands at 320 k-points) on 16 vCPUs (AMD EPYC), summing to 2.0 min.", "BoltzTraP2, band interpolation and Boltzmann transport, 3 runs (10 atoms, 10 bands): from 16 s (234 irreducible k-points) to 20 s (105 irreducible k-points) on 4 vCPUs (AMD EPYC), summing to 55 s.", "Together these used 38 vCPU-minutes."]}}